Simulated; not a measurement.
{"film": "amorphous In–Ga–Zn oxide (In:Ga:Zn = 3:1:2)", "defect": "one added H", "method": "Plane-wave PAW DFT in VASP 6.6.1, with the potentials In_d, Ga_d_GW, Zn, O and H, at 450 eV, in a periodic amorphous cell of about 72 metal atoms, made self-consistent at the one k-point (¼, ¼, ¼). Each run begins with a rough one in PBEsol, which in a charged cell gives a BRMIX warning, as it starts from neutral atoms. Every run is a single point at a structure that r²SCAN relaxed in our DFT code, in a cell that a learned potential had quenched. A defect's structure is a minimum from a search about one site. It needn't be the lowest there, nor its charge the stable one. The cell has one defect for about 100 O, and a uniform background cancels any charge. Its O are matched to the perfect film's by the least movement, which also names any vacant site, and a distance from the defect is from the nearest of that site and its H. r²SCAN and LAK are meta-GGAs, and HSE06 is a screened hybrid. A quadrupole coupling, as NMR sees it, is C_Q = eQV_zz/h, where V_zz is the largest principal value in size of the electric field gradient at the nucleus, with the atoms at rest and no spin. η is that tensor's asymmetry, from 0 to 1, and near 1 the sign of C_Q means little. Q is 2.85783 for ²H, −25.58 for ¹⁷O, 772 for ¹¹⁵In, 107 for ⁷¹Ga and 122 for ⁶⁷Zn, in mb (Pyykkö, Mol. Phys. 116, 1328, 2018), the last good to 8%. The cores are frozen, so their polarisation is left out. The atoms described are any H, any hydroxyl's O, the nearest metal to any H on metal and, where electrons are trapped, the nearby metal or pair of metals whose spheres gain most s electrons in r²SCAN. Beside an H, those must also match the metals that hold the electrons in our DFT code. If that leaves no O or no metal, the most changed one is added, which is that within 4 Å whose 1s level the defect moves most, up or down. In, Ga and Zn count as bonded to O within 2.65, 2.35 and 2.5 Å, and to H within 2.45, 2.2 and 2.25, and H to O within 1.3.", "film's_making": "The film is modelled by 7 cubic, periodic and stoichiometric cells of 168 atoms, with no surface and no hydrogen of their own. A learned potential cooled each from a melt, at 10 K/ps from 1,900 to 700 K, at no pressure. 1 more of this film's cells was dropped for beginning to crystallise. r²SCAN relaxed the cells to zero pressure, though a cube keeps a shear stress of about 1 GPa, and aged them: it put a vacancy (neutral, and +2) or a proton at each O, or a hydride beside each metal atom, relaxed, undid that and relaxed again, and kept any form that was over 0.04 eV lower with no O–O or metal–metal bond. A wider search can still find lower ones. A sputtered or ALD film isn't made so, and its structure may differ.", "known_errors": "Against PySCF's r²SCAN with all electrons in 11 small molecules, the gradients at In, Ga and Zn were on average 10 to 12% too small with the usual potentials, and 2 to 4% with semicore ones, which free the next s and p shells. With either they were about 4% too small at O, and 3% too large at H. In four cells of amorphous InGaZnO₄, semicore potentials raised In's by 10%, Ga's by 9% and Zn's by 4%. No value here is corrected for that. In five defects' cells with the usual potentials, a cutoff of 600 eV or four k-points moved an element's in r²SCAN by under 1% on average. No larger cell was tried, and no second code has repeated a film.", "lab_check": "Against seven measured couplings of Zn, Ga and O in crystalline oxides and hydroxides, r²SCAN's median miss was 20%, which misses our bar of 15%, LAK's 20% and HSE06's 18%. r²SCAN's were 20 to 26% too small at three Ga, 43% at the one Zn, and up to 17% too large at three O. With semicore potentials, which we tried afterwards, its median miss was 18%. We found none at In or H, or in a film.", "series": "Quadrupole couplings: added H atoms in amorphous In–Ga–Zn oxide (In:Ga:Zn = 3:1:2)", "cell": {"name": "cell 6, site 94", "atoms_with_no_defect": "In36 Ga12 Zn24 O96", "side_Å": 12.86, "film's_density_g/cm³": 6.19}, "charge": "−1", "hydrogen_is": "a hydroxyl", "atoms_within_4_Å_of_the_defect_or_described_below,_by_their_numbers_in_this_cell,_xyz_in_Å": "H 168: 0.00 0.00 0.00; O 80: -0.20 0.80 0.51; O 113: -0.30 -1.32 -1.66; O 111: -0.46 1.71 -1.90; Zn 68: -0.41 0.88 2.45; In 17: 1.62 2.12 0.71; Ga 41: 2.75 -0.25 0.14; O 132: 0.33 -2.46 1.30; In 24: -1.84 -0.05 -2.11; Zn 52: 0.07 -2.86 -0.53; Zn 54: 1.43 1.18 -2.35; In 14: -1.79 2.54 -0.22; O 155: -3.04 0.82 -0.47; O 138: 2.67 -0.55 -1.70; O 94: -2.56 -1.75 0.99; O 140: -1.55 -0.47 2.97; Ga 46: -1.19 -2.31 2.28; O 135: -1.91 2.19 1.89; O 96: 2.47 2.41 -1.26; In 33: -3.27 0.33 1.68; In 13: 1.28 -1.68 -3.05; O 87: 0.92 2.18 2.89; O 139: 0.05 3.73 0.50; O 137: 3.19 -1.94 0.79; Zn 55: 2.00 -2.66 2.18", "about_this_form": ["In r²SCAN this form's highest filled level lies over the conduction edge or within 0.3 eV of it, so in a larger cell the band may take its electrons.", "Its H is bonded as at charge +1, and metals nearby trap the two further electrons. Except in Ga-rich films with no In, such forms nearly always lie over their site's form at +1 in HSE06, even with the Fermi level at the conduction edge."], "nuclei": [{"nucleus": "²H of atom 168", "is": "a hydroxyl's H", "neighbours_(and_how_many_O_each_metal_has)": "nearest O at 0.972 and 2.14 Å; its O has Zn at 1.95 Å (4 O), In at 2.26 Å (5 O), In at 2.47 Å (7 O)", "C_Q_MHz": {"r²SCAN": 0.274, "LAK": 0.274, "HSE06": 0.276}, "η": {"r²SCAN": 0.02, "LAK": 0.02, "HSE06": 0.02}}, {"nucleus": "¹⁷O of atom 80", "is": "a hydroxyl's O", "neighbours_(and_how_many_O_each_metal_has)": "Zn at 1.95 Å (4 O), In at 2.26 Å (5 O), In at 2.47 Å (7 O); H at 0.972 Å", "from_the_defect_Å": 0.97, "in_the_perfect_film": "Ga at 1.81 Å (4 O), Zn at 1.92 Å (4 O), In at 2.09 Å (5 O)", "moved_from_there_Å": 1.51, "in_the_perfect_film_in_r²SCAN": {"C_Q_MHz": 4.8, "η": 0.77}, "C_Q_MHz": {"r²SCAN": -6.83, "LAK": -7.12, "HSE06": -6.99}, "η": {"r²SCAN": 0.11, "LAK": 0.12, "HSE06": 0.14}}, {"nucleus": "⁷¹Ga of atom 41", "is": "a metal with a share of the trapped electrons", "neighbours": "O at 1.86, 1.87 and 2.00 Å; nearest metal In at 2.68 Å", "from_the_defect_Å": 2.76, "in_the_perfect_film": "O at 1.81, 1.82, 1.82 and 1.94 Å; nearest metal Zn at 3.06 Å", "moved_from_there_Å": 0.17, "s_electrons_gained_in_r²SCAN": 0.14, "in_the_perfect_film_in_r²SCAN": {"C_Q_MHz": 17.1, "η": 0.23}, "C_Q_MHz": {"r²SCAN": 20.2, "LAK": -21.9, "HSE06": -21.8}, "η": {"r²SCAN": 0.95, "LAK": 0.95, "HSE06": 0.98}}], "other_atoms_within_4_Å": {"columns": "the atom (and its neighbours), its distance from the defect in Å, C_Q in MHz in the perfect film in r²SCAN, the same here in r²SCAN, LAK and HSE06, and η here in r²SCAN", "rows": ["O 113 (In2Zn) 2.14 5.27 4.40 4.08 4.65 0.78", "O 111 (In3Zn) 2.60 -1.97 -1.96 -1.87 -2.01 0.88", "Zn 68 (4 O) 2.64 -25.6 -27.7 -27.9 -29.3 0.80", "In 17 (5 O) 2.76 -115 -126 -119 -131 0.72", "O 132 (GaZn2) 2.80 4.77 4.57 4.20 4.79 0.08", "In 24 (5 O) 2.81 123 127 126 136 0.56", "Zn 52 (4 O) 2.91 -21.0 -15.0 -15.1 -15.6 0.56", "Zn 54 (4 O) 2.99 30.2 34.2 34.9 34.5 0.71", "In 14 (7 O, was 6 O) 3.12 -275 210 209 -219 0.98", "O 155 (In4) 3.18 2.85 3.45 3.25 3.66 0.55", "O 138 (In2GaZn) 3.21 3.49 3.64 3.42 3.74 0.36", "O 94 (In2GaZn) 3.25 -1.05 1.10 1.05 1.09 0.74", "O 140 (In2GaZn) 3.38 2.30 -1.72 -1.61 -1.74 0.52", "Ga 46 (5 O) 3.46 -6.5 -6.9 -7.0 -7.4 0.72", "O 135 (In3Zn) 3.47 2.13 3.99 3.75 4.18 0.14", "O 96 (In2Zn2) 3.67 1.29 -1.46 -1.36 -1.58 0.72", "In 33 (6 O, was 7 O) 3.69 -122 -139 -137 -146 0.84", "In 13 (6 O) 3.72 207 189 188 200 0.03", "O 87 (In3Zn2) 3.73 -2.39 2.28 2.27 2.33 0.33", "O 139 (In3Ga) 3.76 2.96 -2.62 -2.45 -2.73 0.57", "O 137 (In2GaZn) 3.82 4.31 4.45 4.21 4.56 0.65", "Zn 55 (4 O) 3.98 19.4 19.6 19.9 20.0 0.82"]}, "run_times": ["r²SCAN ground state, with core levels and field gradients, in VASP, 2 runs (168 to 169 atoms): 706 to 914 s each on 16 vCPUs (AMD EPYC, Intel Xeon).", "LAK ground state, with core levels and field gradients, in VASP (169 atoms): 991 s on 16 vCPUs (AMD EPYC).", "HSE06 ground state, with core levels and field gradients, in VASP (169 atoms): 2,982 s on 16 vCPUs (AMD EPYC)."]}